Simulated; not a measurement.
{"formula": "Ca2Ag5F12", "space_group": "P-1", "property": "electric field gradients and quadrupole couplings", "method": {"name": "r²SCAN", "program": "dft", "known_error": "In our tests on 74 crystals, none a known magnet or with a U, 83 quadrupole couplings lay typically 10% from the measured ones, but small ones can be far off, and in four salts with nearly degenerate d orbitals Fe's Mössbauer splittings were mostly 1.6 to 3 times too large."}, "notes": ["The gradients are for atoms at rest. Vzz is the tensor's principal value of largest size. A coupling is the size of eQVzz/h, for the isotope's tabulated quadrupole moment Q (Stone, IAEA, INDC(NDS)-0833, 2021). A site's number counts its element's sites in the structure's order.", "The gradients are those of the magnetic state, whose order, uneven filling of the orbitals or slight distortion can give a site a gradient or an asymmetry that the structure's symmetry forbids. Where it makes a site's atoms differ, the largest is given. An NQR line leaves out the hyperfine field of that order, which would split it.", "The remaining notes are on the crystal's structure and ground state.", "r²SCAN can choose the wrong magnetic order, or give one to a crystal that really has none."], "caution": "Some of these results are doubtful; see the notes after them.", "values": {"sites": {"Ag1": {"Vzz_1e21_V_per_m2": -8.13, "asymmetry": 0.41}, "Ag2": {"Vzz_1e21_V_per_m2": 7.53, "asymmetry": 0.84}, "Ag3": {"Vzz_1e21_V_per_m2": -8.58, "asymmetry": 0.56}, "Ca": {"Vzz_1e21_V_per_m2": 1.91, "asymmetry": 0.92, "Vzz_axis": "at 49° to its shortest bond (to F)", "isotope": "43Ca", "quadrupole_coupling_size_MHz": 1.89, "highest_NQR_line_MHz": 0.368}, "F1": {"Vzz_1e21_V_per_m2": 9.78, "asymmetry": 0.17}, "F2": {"Vzz_1e21_V_per_m2": 8.16, "asymmetry": 0.81}, "F3": {"Vzz_1e21_V_per_m2": 8.77, "asymmetry": 0.22}, "F4": {"Vzz_1e21_V_per_m2": 10.6, "asymmetry": 0.38}, "F5": {"Vzz_1e21_V_per_m2": 11.7, "asymmetry": 0.13}, "F6": {"Vzz_1e21_V_per_m2": 10.3, "asymmetry": 0.15}}}, "structure": {"cell": {"a": 6.618, "b": 6.934, "c": 7.202, "alpha": 90.57, "beta": 113.52, "gamma": 114.32}, "sites": [["Ag", "1a", 0, 0, 0], ["Ag", "2i", 0.3271, 0.9497, 0.7374], ["Ag", "2i", 0.4389, 0.4347, 0.6868], ["Ca", "2i", 0.0426, 0.6093, 0.2542], ["F", "2i", 0.0597, 0.3425, 0.4608], ["F", "2i", 0.0976, 0.1278, 0.7669], ["F", "2i", 0.1807, 0.4297, 0.1061], ["F", "2i", 0.2619, 0.8816, 0.1085], ["F", "2i", 0.3655, 0.6344, 0.8408], ["F", "2i", 0.4668, 0.7481, 0.4714]], "relaxed_in": "r²SCAN", "starting_structure": "a calculated one from the Alexandria database"}, "ground_state": {"method": "r²SCAN", "program": "dft", "energy_above_hull_meV_per_atom": 67, "magnetic_order": "ferrimagnetic", "kind_of_order_is_decided_in_this_method": false}, "notes_on_the_results": {"notes": ["Where the asymmetry is near 1, Vzz's sign and axis say little.", "The remaining notes are on the crystal's structure and ground state.", "The crystal's relaxation began in space group C2/m with 19 atoms in the primitive cell, and didn't keep that symmetry.", "Against the structure on which the magnetic orders were first compared, the lowest one's relaxation strains the crystal by up to 9.3% and shifts atoms by up to 1.44 Å.", "Without a U, the gap in r²SCAN of a compound with moments on an open d shell can be several times too narrow."]}, "run_times": {"this_property": ["r²SCAN single point with electric field gradients (38 atoms, 192 k-points, spin-polarised): 4.1 min on 16 vCPUs (AMD EPYC)."]}}